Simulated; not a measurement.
{"material": "amorphous SiO₂/largely crystalline HfO₂ with an oxide layer of 75% Li and 25% Sr", "family": "dipole layers between amorphous silica and largely crystalline hafnia", "design": {"dopant": "Sr", "codopant": "Li", "share": 75}, "added_cations_1e14_per_cm2": {"Li": 5.44, "Sr": 1.81}, "method": "Learned potentials made this structure. NEP89 quenched the two films, and PET-MAD relaxed them, and then, with every mass set to 25 u, melted the middle of the stack at 5000 K, held it at 3200 K for 4.5 ps, cooled it to 1400 K in 9 ps and then to 100 K, and relaxed it. r²SCAN at 500 eV (PAW, Γ point, dipole correction) then relaxed it for up to 12 steps, towards 0.12 eV/Å. Atoms tagged 0 stayed where the potentials put them, and those tagged 2 moved as one body. The undoped stacks' and crystalline oxides' values were calculated beforehand in the DFT code, with the same PAW files. A threshold shift is the vacuum step of a blank, which is the same stack with a layer of HfO₂, less this stack's.", "check_against_measurements": "This method missed its check: for six elements, differences between mean shifts were 0.32 V off, where 0.25 was allowed and predicting no change gives 0.44. That supports a large change's direction, and not its size. The other quantities are unchecked. No measured shift was compared for Li. Measured with Sr alone, in other stacks: the most negative of five caps of unknown dose (Kirsch et al., Applied Physics Letters, 2008), whose shifts were 0.25 to 0.6 V in size (Sivasubramani et al., VLSI Symposium 2007).", "limits": "There is no silicon channel, gate metal or fixed charge, and the layer was put at the interface by hand. The potentials have no explicit long-range electrostatics. PET-MAD's energies favour large dipoles more than r²SCAN's do, so it probably exaggerates differences between layers. The slab's free faces can set its gap. The melt's height is fixed by an assumed volume for each oxide, which the added thickness mostly repeats.", "note": "This is one small glass. Its step scatters from glass to glass by 0.6 to 1.2 V, depending on the layer, so only the mean of many is a prediction. A state's shares are as the DFT code divides it among the atoms, and another division would give other shares.", "zero_of_the_shifts": "The blank only adds HfO₂ to HfO₂, which should shift nothing, yet its vacuum step lies 0.26 ± 0.05 V from that of the stack with no layer, for an unknown cause. So the zero of these shifts is unsure by about that much, and those from the blank were mostly more negative than the measured ones.", "threshold_shift_of_all_cells_V": {"mean": -1.035, "standard_error": 0.076, "cells": 128, "mean_from_the_stack_with_no_layer": -0.77}, "r2SCAN": {"vacuum_step_hafnia_less_silica_eV": 1.494, "slab_gap_eV": 2.805, "highest_filled_state_shares": {"O": 0.94, "Si": 0.0, "Hf": 0.06, "Li": 0.0, "Sr": 0.0}, "lowest_empty_state_shares": {"O": 0.7, "Si": 0.27, "Hf": 0.0, "Li": 0.03, "Sr": 0.0}, "threshold_shift_V": -2.995, "largest_force_left_eV_per_angstrom": 0.105, "dopants": {"Li": {"effective_coordination_number": 3.24, "oxygen_bond_angstrom": 1.946, "share_of_its_oxygens_on_Si": 0.82, "share_of_its_oxygens_on_Hf": 0.29}, "Sr": {"effective_coordination_number": 5.26, "oxygen_bond_angstrom": 2.54, "share_of_its_oxygens_on_Si": 0.77, "share_of_its_oxygens_on_Hf": 0.46}}, "Si_O_Si_bridges": 41, "oxygens_on_one_Si": 14, "O_O_bonds": 0}, "structure_from_the_learned_potentials": {"cell_angstrom": [10.5, 10.5, 28.0], "elements": "O Si O O O O Si O O O Si O O O Si O O Si O Si O Si O O O Si O Si Si O Si Si O O O O Si O O O O O Si O O O O O Si Si Si Si O O O O O O O O Si O O Si Si Si O O Si O Si O O Hf O Hf Hf Hf Hf O Hf O Hf Hf O O Hf O Hf O Hf O Hf O O Hf O O O Hf O Hf O O O O O O O O O O Hf O O O O O O O O O O O Hf Hf Hf O Hf O O Hf O O O O Hf O Hf O Hf O O O O O O Li Sr O Li Li Sr Li Li Li O", "tags": "0101000010011010010001010111010000100011110111101101010110111110100100111122112212211212121122221111122122211221212221111222122111121211122221211111111111111", "positions_angstrom": [[2.121, 7.28, 5.273], [6.458, 8.747, 10.015], [10.264, 1.556, 8.008], [10.281, 5.559, 13.854], [2.691, 8.242, 7.763], [8.355, 8.876, 6.828], [4.831, 10.38, 6.157], [0.05, 10.174, 6.048], [5.973, 1.825, 14.896], [6.27, 8.581, 8.396], [0.687, 0.964, 6.785], [2.538, 9.3, 11.408], [1.373, 2.663, 10.049], [10.127, 7.461, 5.644], [1.214, 8.398, 11.219], [0.096, 8.623, 8.06], [5.405, 4.219, 6.423], [5.676, 4.716, 10.024], [1.073, 3.748, 7.613], [0.381, 2.865, 8.768], [3.674, 9.359, 5.579], [8.697, 4.307, 10.63], [3.021, 3.514, 5.75], [7.913, 9.507, 10.283], [0.8, 4.905, 5.289], [5.67, 6.589, 12.163], [6.788, 5.699, 12.938], [5.684, 0.475, 15.726], [0.868, 6.426, 5.857], [5.276, 3.231, 10.361], [1.425, 3.586, 6.038], [3.498, 0.993, 8.38], [4.831, 1.484, 5.683], [4.603, 10.494, 7.749], [5.069, 9.437, 10.396], [6.742, 6.724, 6.666], [9.913, 8.779, 6.598], [4.023, 2.496, 7.982], [3.375, 0.803, 9.96], [2.826, 2.53, 12.224], [8.775, 0.621, 12.135], [7.318, 4.894, 10.064], [6.857, 8.356, 6.91], [1.298, 4.649, 11.844], [0.985, 7.256, 12.35], [9.608, 3.667, 9.428], [4.85, 5.587, 11.187], [1.055, 6.288, 7.476], [2.899, 9.851, 15.996], [0.246, 5.767, 12.354], [1.317, 7.613, 8.366], [8.885, 9.573, 11.705], [0.813, 2.128, 5.635], [10.417, 9.385, 10.957], [2.126, 0.716, 7.527], [4.409, 0.348, 12.476], [6.201, 9.588, 15.1], [6.137, 9.443, 5.914], [8.395, 3.197, 11.772], [1.403, 7.427, 9.924], [3.887, 10.227, 11.131], [0.22, 2.287, 12.507], [2.898, 9.497, 14.438], [5.452, 5.758, 7.036], [9.114, 2.087, 12.762], [3.242, 7.932, 6.245], [4.287, 6.706, 6.43], [4.874, 7.274, 13.392], [4.372, 2.923, 6.439], [5.309, 5.519, 8.643], [1.419, 3.027, 11.72], [6.526, 7.502, 11.063], [2.643, 8.488, 16.86], [9.455, 6.388, 15.536], [2.561, 3.394, 20.706], [4.312, 4.808, 21.192], [4.295, 4.312, 17.046], [9.628, 1.105, 18.569], [4.311, 10.055, 21.205], [6.066, 5.92, 20.911], [5.955, 6.76, 18.789], [9.56, 3.39, 20.71], [0.811, 4.805, 21.192], [9.715, 6.136, 18.667], [2.734, 5.643, 16.927], [2.561, 0.668, 20.909], [7.58, 2.827, 15.937], [4.31, 8.681, 22.677], [0.506, 8.893, 17.269], [7.807, 3.433, 22.664], [2.374, 1.278, 18.414], [9.168, 7.644, 17.357], [9.562, 2.139, 22.293], [2.561, 8.642, 20.722], [4.308, 3.436, 22.662], [0.812, 10.054, 21.205], [9.373, 10.183, 17.069], [7.686, 7.409, 15.294], [0.73, 2.298, 18.686], [6.219, 5.967, 14.97], [5.632, 6.089, 16.915], [7.813, 4.806, 21.195], [0.811, 6.24, 22.722], [4.758, 4.55, 14.99], [4.312, 0.997, 22.722], [6.058, 3.396, 20.708], [6.059, 8.643, 20.722], [0.923, 5.098, 19.168], [8.819, 2.446, 17.347], [0.812, 0.996, 22.723], [0.814, 3.434, 22.662], [0.831, 7.526, 18.67], [2.562, 7.387, 22.301], [3.025, 2.821, 17.377], [7.817, 6.24, 22.725], [9.561, 0.663, 20.914], [6.064, 0.668, 20.911], [10.025, 5.173, 16.956], [7.73, 4.743, 15.412], [0.376, 7.807, 15.511], [0.78, 10.252, 19.008], [9.563, 5.918, 20.907], [9.56, 8.639, 20.72], [4.311, 6.241, 22.721], [6.092, 1.573, 18.811], [7.81, 10.053, 21.207], [6.062, 2.144, 22.292], [9.47, 5.625, 11.304], [2.615, 6.537, 18.71], [7.789, 5.618, 19.12], [7.783, 0.613, 19.277], [2.562, 2.144, 22.291], [4.33, 0.737, 19.069], [2.56, 5.92, 20.906], [6.698, 8.438, 18.071], [4.208, 7.588, 19.058], [7.684, 9.043, 16.594], [7.812, 0.994, 22.727], [9.563, 7.386, 22.301], [0.812, 8.681, 22.677], [6.063, 7.389, 22.302], [4.33, 5.019, 19.031], [7.807, 8.68, 22.678], [6.012, 3.102, 17.464], [6.672, 0.587, 17.028], [8.661, 8.443, 12.728], [4.168, 0.337, 16.266], [4.818, 9.226, 13.728], [5.156, 2.953, 12.906], [1.694, 0.258, 16.658], [1.025, 3.907, 17.687], [9.582, 9.869, 9.238], [2.532, 6.985, 14.808], [3.565, 2.672, 10.411], [2.766, 0.598, 13.379], [8.172, 6.803, 12.224], [8.644, 2.248, 14.263]]}, "structure_after_r2SCAN": {"cell_angstrom": [10.5, 10.5, 28.0], "elements": "O Si O O O O Si O O O Si O O O Si O O Si O Si O Si O O O Si O Si Si O Si Si O O O O Si O O O O O Si O O O O O Si Si Si Si O O O O O O O O Si O O Si Si Si O O Si O Si O O Hf O Hf Hf Hf Hf O Hf O Hf Hf O O Hf O Hf O Hf O Hf O O Hf O O O Hf O Hf O O O O O O O O O O Hf O O O O O O O O O O O Hf Hf Hf O Hf O O Hf O O O O Hf O Hf O Hf O O O O O O Li Sr O Li Li Sr Li Li Li O", "tags": "0101000010011010010001010111010000100011110111101101010110111110100100111122112212211212121122221111122122211221212221111222122111121211122221211111111111111", "positions_angstrom": [[2.121, 7.28, 5.273], [6.517, 8.801, 10.003], [10.264, 1.556, 8.008], [10.249, 5.598, 13.782], [2.691, 8.242, 7.763], [8.355, 8.876, 6.828], [4.831, 10.38, 6.157], [0.05, 10.174, 6.048], [6.012, 2.024, 14.776], [6.27, 8.581, 8.396], [0.687, 0.964, 6.785], [2.643, 9.252, 11.342], [1.378, 2.653, 10.03], [10.127, 7.461, 5.644], [1.278, 8.413, 11.21], [0.096, 8.623, 8.06], [5.405, 4.219, 6.423], [5.705, 4.735, 10.021], [1.073, 3.748, 7.613], [0.381, 2.865, 8.768], [3.674, 9.359, 5.579], [8.723, 4.33, 10.605], [3.021, 3.514, 5.75], [7.99, 9.532, 10.249], [0.8, 4.905, 5.289], [5.692, 6.65, 12.112], [6.799, 5.744, 12.867], [5.759, 0.651, 15.572], [0.868, 6.426, 5.857], [5.308, 3.252, 10.344], [1.425, 3.586, 6.038], [3.498, 0.993, 8.38], [4.831, 1.484, 5.683], [4.603, 10.494, 7.749], [5.176, 9.562, 10.395], [6.742, 6.724, 6.666], [9.913, 8.779, 6.598], [4.023, 2.496, 7.982], [3.367, 0.808, 9.949], [2.858, 2.599, 12.188], [8.828, 0.635, 12.13], [7.342, 4.909, 10.03], [6.857, 8.356, 6.91], [1.297, 4.671, 11.781], [1.039, 7.266, 12.325], [9.61, 3.683, 9.386], [4.867, 5.622, 11.158], [1.055, 6.288, 7.476], [2.954, 10.016, 15.864], [0.259, 5.797, 12.307], [1.317, 7.613, 8.366], [8.957, 9.594, 11.691], [0.813, 2.128, 5.635], [10.502, 9.432, 10.95], [2.126, 0.716, 7.527], [4.428, 0.45, 12.446], [6.298, 9.78, 14.928], [6.137, 9.443, 5.914], [8.453, 3.213, 11.739], [1.409, 7.423, 9.915], [3.936, 10.266, 11.13], [0.264, 2.295, 12.487], [2.929, 9.639, 14.312], [5.452, 5.758, 7.036], [9.158, 2.111, 12.754], [3.242, 7.932, 6.245], [4.287, 6.706, 6.43], [4.913, 7.406, 13.296], [4.372, 2.923, 6.439], [5.309, 5.519, 8.643], [1.436, 3.051, 11.693], [6.556, 7.523, 10.989], [2.698, 8.66, 16.729], [9.494, 6.573, 15.431], [2.606, 3.494, 20.555], [4.356, 4.908, 21.041], [4.312, 4.471, 16.95], [9.679, 1.262, 18.476], [4.356, 10.155, 21.054], [6.11, 6.02, 20.761], [6.004, 6.96, 18.699], [9.605, 3.49, 20.559], [0.856, 4.905, 21.041], [9.759, 6.327, 18.55], [2.758, 5.8, 16.834], [2.606, 0.768, 20.758], [7.619, 2.98, 15.892], [4.355, 8.781, 22.526], [0.565, 9.065, 17.128], [7.852, 3.532, 22.514], [2.42, 1.435, 18.31], [9.223, 7.845, 17.225], [9.607, 2.239, 22.143], [2.605, 8.742, 20.571], [4.352, 3.536, 22.512], [0.857, 10.154, 21.054], [9.444, 10.377, 16.933], [7.713, 7.574, 15.187], [0.786, 2.456, 18.543], [6.265, 6.126, 14.933], [5.658, 6.258, 16.824], [7.858, 4.906, 21.044], [0.856, 6.34, 22.572], [4.73, 4.766, 14.88], [4.357, 1.097, 22.571], [6.103, 3.496, 20.557], [6.104, 8.743, 20.571], [0.95, 5.259, 19.028], [8.831, 2.639, 17.322], [0.857, 1.096, 22.573], [0.859, 3.534, 22.512], [0.883, 7.698, 18.525], [2.606, 7.487, 22.15], [3.092, 2.95, 17.239], [7.862, 6.34, 22.574], [9.606, 0.763, 20.763], [6.108, 0.768, 20.76], [10.05, 5.358, 16.84], [7.749, 4.884, 15.321], [0.438, 7.947, 15.362], [0.837, 10.405, 18.857], [9.607, 6.018, 20.756], [9.604, 8.739, 20.57], [4.356, 6.341, 22.57], [6.154, 1.74, 18.709], [7.855, 10.153, 21.056], [6.106, 2.244, 22.142], [9.502, 5.664, 11.227], [2.649, 6.69, 18.626], [7.834, 5.804, 18.973], [7.822, 0.722, 19.136], [2.607, 2.244, 22.14], [4.396, 0.9, 18.918], [2.605, 6.02, 20.756], [6.742, 8.617, 17.914], [4.247, 7.753, 18.898], [7.749, 9.238, 16.47], [7.856, 1.094, 22.576], [9.608, 7.486, 22.15], [0.856, 8.781, 22.526], [6.108, 7.489, 22.152], [4.366, 5.167, 18.912], [7.852, 8.78, 22.528], [6.042, 3.266, 17.347], [6.75, 0.787, 16.868], [8.736, 8.426, 12.667], [4.248, 0.472, 16.1], [4.867, 9.356, 13.667], [5.142, 3.212, 12.925], [1.762, 0.437, 16.515], [1.023, 4.078, 17.549], [9.64, 9.959, 9.264], [2.623, 7.107, 14.757], [3.617, 2.677, 10.422], [2.84, 0.809, 13.379], [8.194, 6.808, 12.171], [8.705, 2.303, 14.247]]}, "run_times": ["melt and quench of 2 cells with the learned potential PET-MAD, 64 runs (157 atoms): 3,216 to 5,076 s each on 4 vCPUs (AMD EPYC).", "r²SCAN relaxation, 128 runs (157 atoms): 80 to 782 s each on 16 vCPUs (AMD EPYC, Intel Xeon).", "HSE06 single point, 4 runs (157 atoms): 375 to 654 s each on 16 vCPUs (AMD EPYC)."]}